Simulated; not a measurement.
{"formula": "CuAlGeSe4", "space_group": "I-4", "property": "phonon spectrum", "method": {"name": "harmonic phonons by finite displacements in r²SCAN", "program": "The DFT code for the forces and phonopy 4.13 for the interpolation, with our own scripts for the force constants and sums", "known_error": "In our tests of r²SCAN on insulators without moments, the highest optical frequency at Γ, without any longitudinal shift, was typically 1.3% from the measured one (91 crystals) and the entropy at 298 K 1.2% (62), with nine in ten within about 6 and 4%, but one soft polar mode was 30% too low."}, "notes": ["The force constants are from frozen waves at 4 distinct wavevectors, on a superlattice that is at least 11 Å across.", "The LO–TO splitting is from Born charges and ε∞ found by perturbation theory with r²SCAN.", "The optical frequencies at Γ are without the shift of the longitudinal modes.", "The sums over the modes are given whether or not the crystal survives to each temperature, and leave out anharmonicity and thermal expansion.", "An instability between the calculated wavevectors could be missed, as could a weak one to a uniform strain.", "The Debye temperature is that of a Debye spectrum with the same mean frequency, and can lie far from the usual one, which rests on the sound waves.", "The dispersion's lines are in the reciprocal axes of the conventional cell, and run from Γ up to the wave that doubles the primitive cell. A point with * is interpolated, which is least sure for the lowest branches, and can make a real mode imaginary. At ζ = 0 the longitudinal modes have their shift for that direction.", "Wavevectors q are in the reciprocal axes of the conventional cell.", "The remaining notes are on the crystal's structure and ground state.", "r²SCAN puts Cu's and Ag's filled d levels too high, so such a compound's gap is typically 0.6 to 1.1 eV too narrow, and can close."], "structure": {"cell": {"a": 5.526, "c": 10.735}, "sites": [["Cu", "2a", 0, 0, 0], ["Al", "2c", 0, 0.5, 0.25], ["Ge", "2b", 0, 0, 0.5], ["Se", "8g", 0.2359, 0.2582, 0.6312]], "relaxed_in": "r²SCAN", "starting_structure": "a calculated one from the Materials Project"}, "values": {"has_imaginary_modes": false, "highest_frequency_cm-1": 375, "optical_frequencies_at_gamma_cm-1": [76, 76, 90, 116, 116, 141, 144, 169, 169, 176, 182, 209, 257, 257, 269, 325, 360, 360], "highest_longitudinal_frequency_at_gamma_cm-1": 374, "frequencies_at_zone_boundary_cm-1": {"q = (1/2, 0, 1/2)": [54, 66, 71, 77, 86, 95, 100, 113, 135, 144, 156, 165, 178, 188, 198, 261, 265, 272, 322, 367, 374], "q = (1/2, 1/2, 0)": [56, 58, 64, 64, 73, 80, 96, 104, 143, 162, 166, 167, 170, 199, 199, 258, 270, 272, 328, 364, 375], "q = (0, 0, 1)": [59, 59, 76, 82, 82, 92, 92, 96, 118, 153, 167, 167, 167, 192, 199, 260, 260, 284, 346, 374, 374]}, "dispersion_cm-1": {"(ζ, 0, 0)": {"ζ = 0": [0, 0, 0, 76, 77, 90, 116, 116, 141, 144, 169, 170, 176, 182, 209, 257, 268, 269, 325, 360, 374], "ζ = 1/4*": [37, 41, 53, 74, 81, 89, 110, 113, 140, 142, 162, 169, 180, 184, 205, 260, 266, 269, 322, 363, 373], "ζ = 1/2*": [60, 66, 67, 75, 88, 91, 103, 111, 134, 144, 157, 165, 179, 188, 197, 262, 265, 271, 323, 367, 373], "ζ = 3/4*": [61, 66, 72, 79, 82, 93, 96, 105, 125, 151, 161, 165, 172, 191, 196, 262, 264, 277, 336, 371, 374], "ζ = 1": [59, 59, 76, 82, 82, 92, 92, 96, 118, 153, 167, 167, 167, 192, 199, 260, 260, 284, 346, 374, 374]}, "(ζ, ζ, 0)": {"ζ = 0": [0, 0, 0, 76, 77, 90, 116, 116, 141, 144, 169, 170, 176, 182, 209, 257, 268, 269, 325, 360, 374], "ζ = 1/8*": [22, 29, 42, 76, 79, 89, 112, 114, 140, 143, 166, 168, 180, 183, 207, 258, 267, 269, 324, 362, 373], "ζ = 1/4*": [41, 55, 69, 76, 77, 84, 103, 109, 139, 145, 163, 166, 182, 186, 205, 260, 266, 270, 323, 364, 372], "ζ = 3/8*": [54, 63, 66, 71, 74, 82, 94, 106, 141, 154, 163, 166, 178, 193, 203, 259, 269, 271, 326, 364, 374], "ζ = 1/2": [56, 58, 64, 64, 73, 80, 96, 104, 143, 162, 166, 167, 170, 199, 199, 258, 270, 272, 328, 364, 375]}, "(0, 0, ζ)": {"ζ = 0": [0, 0, 0, 76, 76, 92, 116, 116, 141, 145, 169, 169, 180, 182, 209, 257, 257, 282, 347, 360, 360], "ζ = 1/4*": [20, 20, 32, 77, 77, 91, 113, 113, 136, 149, 168, 168, 176, 185, 208, 258, 258, 282, 347, 362, 362], "ζ = 1/2*": [39, 39, 59, 78, 78, 88, 106, 106, 128, 152, 168, 168, 171, 189, 204, 259, 259, 283, 347, 367, 367], "ζ = 3/4*": [53, 53, 74, 80, 80, 90, 97, 97, 121, 153, 167, 167, 168, 191, 200, 260, 260, 284, 346, 372, 372], "ζ = 1": [59, 59, 76, 82, 82, 92, 92, 96, 118, 153, 167, 167, 167, 192, 199, 260, 260, 284, 346, 374, 374]}}, "density_of_states": {"bin_width_cm-1": 20, "percent_of_modes": [0, 1, 6, 13, 11, 6, 4, 7, 12, 7, 3, 0, 1, 13, 0, 0, 5, 0, 10]}, "mean_frequency_cm-1": 175, "mean_frequency_by_element_cm-1": {"Cu": 116, "Al": 308, "Ge": 197, "Se": 151}, "debye_temperature_of_the_mean_frequency_K": 335, "widest_gap_cm-1": 48, "branch_groups": [{"branches": 15, "range_cm-1": [0, 209], "kinetic_energy_percent": {"Se": 68, "Cu": 20}}, {"branches": 3, "range_cm-1": [257, 284], "kinetic_energy_percent": {"Ge": 56, "Se": 42}}, {"branches": 1, "range_cm-1": [321, 347], "kinetic_energy_percent": {"Al": 79, "Se": 18}}, {"branches": 2, "range_cm-1": [360, 375], "kinetic_energy_percent": {"Al": 81, "Se": 17}}], "zero_point_energy_meV_per_atom": 32.5, "vibrational_free_energy_meV_per_atom": {"50 K": 32, "100 K": 27, "200 K": 7, "298 K": -23, "600 K": -160, "1000 K": -401}, "vibrational_entropy_J_per_K_mol_atoms": {"50 K": 4.4, "100 K": 12.5, "200 K": 25.5, "298 K": 34.4, "600 K": 51.2, "1000 K": 63.8}, "isochoric_heat_capacity_J_per_K_mol_atoms": {"50 K": 8.1, "100 K": 15.5, "200 K": 21.4, "298 K": 23.2, "600 K": 24.5, "1000 K": 24.8}, "isochoric_specific_heat_at_298_K_J_per_g_K": 0.338, "mean_on_site_force_constant_N_per_m": {"Cu": 60, "Al": 167, "Ge": 201, "Se": 133}, "rms_displacement_along_one_axis_at_298_K_Å": {"Cu": 0.127, "Al": 0.102, "Ge": 0.094, "Se": 0.101}, "rms_displacement_along_one_axis_at_0_K_Å": {"Cu": 0.053, "Al": 0.053, "Ge": 0.041, "Se": 0.043}, "rms_displacement_by_axis_at_298_K_Å": {"Cu": {"c": 0.131, "perpendicular to c": 0.125}, "Al": {"c": 0.096, "perpendicular to c": 0.105}, "Ge": {"c": 0.095, "perpendicular to c": 0.093}, "Se": {"c": 0.101, "perpendicular to c": 0.101}}}, "ground_state": {"method": "r²SCAN", "program": "dft", "energy_above_hull_meV_per_atom": 0, "magnetic_order": "none"}, "notes_on_the_results": {"notes": ["The zone's boundary is listed only where a wave doubles the cell. The softest mode there has 61% of its kinetic energy on Se, 21% on Cu and 12% on Ge."]}, "run_times": {"this_property": ["r²SCAN single point, 51 runs: from 19 s (7 atoms, 128 k-points) to 71 s (14 atoms, 64 k-points) on 4 vCPUs, summing to 43 min.", "r²SCAN DFPT permittivity and Born charges with their ground state (7 atoms, 128 k-points, further k-points of its own for the field's response): 20 s on 16 vCPUs (AMD EPYC).", "phonopy, phonon spectrum and thermal properties from given force constants (7 atoms): 3 s on 4 vCPUs (AMD EPYC).", "phonopy, phonon density of states from given force constants (7 atoms): 2 s on 4 vCPUs (AMD EPYC).", "phonopy, phonon dispersion from given force constants (7 atoms): 1 s on 4 vCPUs (AMD EPYC).", "Together these used 3.0 vCPU-hours."]}}